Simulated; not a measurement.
{"formula": "Al2GeTe", "space_group": "I-42d", "property": "band gap", "method": {"name": "HSE06, without phonons or spin–orbit coupling, but for the values that name the coupling", "program": "dft", "known_error": "In our tests on 150 semiconductors to which it gave 1 to 4 eV, HSE06 missed the measured gap by 0.3 eV on average, and was up to about 1 eV too narrow in ionic ones."}, "notes": ["The change that spin–orbit coupling makes to the gap is from HSE06 made self-consistent with it.", "In our tests on 16 gaps under 4 eV, HSE06 with the coupling was 0.2 eV narrower than measured on average, and it can be 1 eV narrower in an ionic crystal."], "structure": {"cell": {"a": 5.963, "c": 11.924}, "sites": [["Al", "8d", 0.207, 0.25, 0.125], ["Ge", "4a", 0, 0, 0], ["Te", "4b", 0, 0, 0.5]], "relaxed_in": "r²SCAN+rVV10", "starting_structure": "a calculated one from the Alexandria database"}, "values": {"band_gap_eV": 1.61, "gap_type": "direct", "valence_top_at": "Γ", "conduction_bottom_at": "Γ", "least_direct_gap_eV": 1.61, "band_gap_with_spin_orbit_eV": 1.45, "least_direct_gap_with_spin_orbit_eV": 1.45}, "ground_state": {"method": "r²SCAN+rVV10", "program": "dft", "energy_above_hull_meV_per_atom": 0, "band_gap_eV": 1.3, "band_gap_with_spin_orbit_eV": 1.15, "magnetic_order": "none"}, "run_times": {"this_property": ["HSE06 single point with band energies (8 atoms, 75 k-points, bands at 3 k-points): 17 s on 16 vCPUs (AMD EPYC).", "HSE06 single point (8 atoms, 16 k-points): 4 s on 16 vCPUs (AMD EPYC).", "HSE06+SOC single point (8 atoms, 16 k-points): 20 s on 16 vCPUs (AMD EPYC).", "Together these used 11 vCPU-minutes."]}}